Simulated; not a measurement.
{"formula": "BaSr3S4", "space_group": "P4/mmm", "property": "refractive index and optical absorption", "method": {"name": "r²SCAN+rVV10 by independent particles, moved to HSE06's gap, without excitons, local fields, phonons or spin–orbit coupling", "program": "dft", "known_error": "In our tests on 54 crystals with direct gaps over 1.2 eV, it missed the refractive index measured below the gap by 3% on average, while Abbe numbers were about a quarter too high, and absorption near the edge was often only half the measured."}, "notes": ["The onsets share the error of HSE06's gap. In our tests on 150 semiconductors to which it gave 1 to 4 eV, HSE06 missed the measured gap by 0.3 eV on average, and was up to about 1 eV too narrow in ionic ones.", "The remaining notes are on the crystal's structure and ground state.", "The gap in r²SCAN+rVV10 is typically 20 to 30% too narrow, by our tests."], "caution": "The crystal's structure or ground state is in some doubt; see the notes after the results.", "values": {"refractive_index_at_long_wavelengths": 2.08, "electronic_permittivity": 4.34, "refractive_index_at_589_nm": 2.17, "birefringence_at_long_wavelengths": 0.001, "birefringence_at_589_nm": 0.001, "abbe_number": 17, "onset_of_direct_absorption_at_1_per_μm_eV": 3.43, "onset_above_band_gap_eV": 0.16, "onset_of_direct_absorption_at_10_per_μm_eV": 4.04, "direct_absorption_at_589_nm_per_μm": 0, "efficiency_of_an_ideal_solar_cell_0.5_μm_thick_by_direct_absorption_percent": 1.7}, "structure": {"cell": {"a": 4.333, "c": 12.228}, "sites": [["Ba", "1a", 0, 0, 0], ["Sr", "1b", 0, 0, 0.5], ["Sr", "2h", 0.5, 0.5, 0.2544], ["S", "1c", 0.5, 0.5, 0], ["S", "1d", 0.5, 0.5, 0.5], ["S", "2g", 0, 0, 0.2568]], "relaxed_in": "r²SCAN+rVV10", "starting_structure": "a calculated one from the Open Quantum Materials Database"}, "ground_state": {"method": "r²SCAN+rVV10", "program": "dft", "energy_above_hull_meV_per_atom": 23, "magnetic_order": "none"}, "notes_on_the_results": {"notes": ["Every transition is moved up by 0.61 eV, which makes the least direct gap 3.27 eV, as in HSE06. That is also its band gap.", "The transition across r²SCAN+rVV10's least direct gap, at Γ, is weak: its Kane energy 2|p|²/m is 0.40 eV, as a mean over polarisations (0.60 across c and 0.00 along c). That is summed over the 2 transitions within about 0.03 eV of the lowest. The first transition at that point whose mean Kane energy is 1 eV or more lies 0.49 eV higher.", "The polarisations' onsets lie close together: their spread, from where one reaches 1 per μm to where all do, is 0.06 eV.", "Up to 10 eV, the mean ε₂, smoothed by 0.1 eV, has a peak of 6.7 at 7.9 eV.", "The remaining notes are on the crystal's structure and ground state.", "Another structure of this formula, one from Alexandria in space group Cmmm, lies 7 meV per atom below the crystal."]}, "run_times": {"this_property": ["HSE06 single point with band energies (8 atoms, 36 k-points, bands at 2 k-points): 11 s on 16 vCPUs (AMD EPYC).", "r²SCAN+rVV10 single point with independent-particle optics (8 atoms, 100 k-points, 50-point k-mesh for the optics, 94 bands, k·p interpolation between the k-points): 40 s on 4 vCPUs (AMD EPYC).", "r²SCAN+rVV10 single point with independent-particle optics (8 atoms, 100 k-points, 1 k-point for the optics, 38 empty bands): 15 s on 4 vCPUs (AMD EPYC).", "Together these used 6.6 vCPU-minutes."]}}